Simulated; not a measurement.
{"title": "The residual resistivity of TiN (rock salt) with C on sites of N, 2.9 for each 100 of all its sites, which is 6% of its N sites", "composition, at.%": {"Ti": 50.0, "N": 47.1, "C": 2.9}, "the perfect crystal": "TiN (rock salt), Fm-3m (225)", "series": ["The residual resistivity of TiN (rock salt) with C on sites of N", "The residual resistivity of TiN (rock salt) with defects, about 3 for each 100 of all the crystal's sites", "The residual resistivity of nitrides with C on sites of N, about 3 for each 100 of all the crystal's sites"], "method": "The Kubo–Greenwood formula, summed by our own script on the levels and velocities of plane-wave PAW DFT in VASP 6.6.1, in r²SCAN, PBEsol and LDA, all on structures that PBEsol relaxed at 520 eV on 2×2×2 k-points. Each method has one self-consistent run on each cell, on 8 other inequivalent k-points, at 400 eV, with a Gaussian smearing of 0.1 eV and the PBE PAW datasets C, N and Ti_pv. The runs have no spin, and no moments were tried. A periodic cell conducts perfectly by itself, so each one's conductivity, as a mean over directions, was summed with an added scattering rate η of 0.1 to 0.5 eV (a Lorentzian's half width), and fitted to 1/(ρ + aη) + cη. The result is the cells' mean ρ, and the extrapolation is our own. The atoms are at rest, so it leaves out phonons, as well as grain boundaries, surfaces, spin–orbit coupling and localisation beyond the cell.", "structures found by": "Three supercells of different shapes each had 104 Ti and 104 N sites. In each, 6 random N atoms were replaced by C. Each cell was shaken and relaxed on the learned potential PET-MAD, and PBEsol then relaxed its atoms and its cell. The disorder is frozen in, and wasn't annealed. We didn't calculate whether the crystal would hold so much, or would hold it in this form, so a real film may instead have other defects, clusters or a second phase.", "our tests": "We compared about 680 of our results with about 3 defects for each 100 sites, in PBEsol, with the dilute limit by another method and program, which they needn't match exactly. In hosts with ample carriers, about 530 defects with no spin gave a median of 0.99 times that limit, with four fifths between 0.78 and 1.22 times, and all between 0.3 and 2.5. Another 70 weak scatterers, whose limit is under 5 µΩ·cm, gave 0.8 to 2.3 times, and 34 that were run with spin 0.2 to 1.9. In semimetals and other hosts with few carriers, 46 gave 0.1 to 3.3 times. That leaves out the cases that we call unresolved and ten whose guests lay in another place, and no larger amount was compared. The functionals share these errors, so their spread is no bound on them.", "lab check": "This method narrowly passed its lab check on crystals. r²SCAN (or PBEsol, for three with moments) was off by a factor of 1.32 on average, where our limit for passing is 1.35, against the measured residual resistivities of 21 crystals with 2 to 26% of vacancies or solutes. It gave 0.6 to 1.3 times the measured value, but 3.5 times for one nitride whose perfect crystal is unstable. It put in the right order all ten pairs that differ only in amount, and whose measured values differ by over 20%. None had interstitials or exchanged atoms, and none was of NiAl, TiN, Ru, Mo, Rh or Ir.", "doubts": ["Some of these results are doubtful; see the notes after them."], "results": {"r²SCAN": {"the residual resistivity, in µΩ·cm": 2.4, "the same from each cell alone, µΩ·cm": [2.4, 2.6, 2.4], "the same from η of 0.2 to 0.6 eV, µΩ·cm": 2.9, "the same for the perfect crystal, which should give zero, µΩ·cm": 0.2, "states at the Fermi level, per eV and atom": 0.37, "the perfect crystal's states there": 0.41}, "PBEsol": {"the residual resistivity, in µΩ·cm": 2.4, "the same from each cell alone, µΩ·cm": [2.4, 2.5, 2.3], "the same from η of 0.2 to 0.6 eV, µΩ·cm": 2.9, "the same for the perfect crystal, which should give zero, µΩ·cm": 0.2, "states at the Fermi level, per eV and atom": 0.38, "the perfect crystal's states there": 0.42}, "LDA": {"the residual resistivity, in µΩ·cm": 2.4, "the same from each cell alone, µΩ·cm": [2.4, 2.5, 2.3], "the same from η of 0.2 to 0.6 eV, µΩ·cm": 2.9, "the same for the perfect crystal, which should give zero, µΩ·cm": 0.2, "states at the Fermi level, per eV and atom": 0.38, "the perfect crystal's states there": 0.42}}, "the methods' range, as % of their mean": 0, "the resistivity over the number of defects for each 100 of all the sites, µΩ·cm": {"r²SCAN": 0.83, "PBEsol": 0.83, "LDA": 0.83}, "each element's rough share of the states at the Fermi level within the atoms' spheres, in r²SCAN, %": {"Ti": 89, "N": 11, "C": 0}, "the relaxed cells, in PBEsol": {"density, g/cm³": 5.47, "the perfect crystal's density, g/cm³": 5.51, "swelling over the perfect crystal with as many sites, % by volume (unsure by 0.5 points or more)": 0.4, "the largest principal strain of any cell against the perfect crystal, at equal volumes, % (unsure by up to 2 points)": 0.2, "rms move of the atoms from their sites, Å": 0.01, "shortest and typical distance from an atom of the first element to the nearest of the second, Å": {"C–C": [2.98, 4.49], "C–N": [2.98, 2.98], "C–Ti": [2.09, 2.09], "N–N": [2.96, 2.97], "N–Ti": [2.09, 2.1], "Ti–Ti": [2.95, 2.97]}}, "the first cell": {"vectors, Å": [[6.326, -8.436, 6.326], [-10.538, -6.318, 0.005], [4.223, -6.323, -10.544]], "atoms, Å": [["C", 0.01, -14.75, -4.22], ["C", -2.1, -10.54, -6.32], ["C", 2.12, -12.65, 0.0], ["C", 2.11, -4.21, -4.22], ["C", 4.22, -6.32, 0.0], ["C", 2.12, -16.87, -4.21], ["N", -2.11, -16.87, -4.21], ["N", -2.1, -8.42, -8.43], ["N", 6.33, -14.76, -2.11], ["N", 8.44, -12.65, -2.11], ["N", 0.01, -16.87, -2.09], ["N", 2.12, -10.54, -6.33], ["N", 4.22, -8.43, -6.33], ["N", -4.21, -12.65, -6.32], ["N", 2.12, -12.64, -4.22], ["N", 4.22, -10.54, -4.22], ["N", -4.22, -14.75, -4.21], ["N", 2.12, -14.76, -2.1], ["N", 4.23, -12.65, -2.11], ["N", 6.33, -10.54, -2.11], ["N", -2.1, -14.75, -2.1], ["N", -4.21, -8.43, -6.31], ["N", 4.23, -14.76, 0.0], ["N", 6.33, -12.65, 0.0], ["N", -2.1, -16.86, 0.0], ["N", 0.01, -8.42, -6.33], ["N", 2.11, -6.33, -6.33], ["N", -6.32, -10.54, -6.33], ["N", -2.1, -12.65, -4.21], ["N", 0.02, -10.53, -4.21], ["N", 2.11, -8.43, -4.21], ["N", 4.22, -6.33, -4.22], ["N", -4.21, -10.54, -4.21], ["N", 0.0, -12.64, -2.11], ["N", 2.11, -10.54, -2.11], ["N", 4.22, -8.44, -2.11], ["N", -4.21, -12.64, -2.11], ["N", 0.0, -14.76, 0.01], ["N", 4.22, -10.54, 0.0], ["N", -4.21, -14.76, 0.0], ["N", -4.21, -6.32, -4.21], ["N", 4.22, -12.65, 2.12], ["N", 6.32, -10.54, 2.11], ["N", -2.1, -14.75, 2.11], ["N", -2.1, -8.42, -4.21], ["N", 0.0, -6.32, -4.22], ["N", -6.31, -8.42, -4.21], ["N", -2.1, -10.54, -2.1], ["N", 0.01, -8.43, -2.11], ["N", 2.11, -6.32, -2.11], ["N", -6.31, -10.53, -2.1], ["N", -2.1, -12.64, 0.0], ["N", 0.0, -10.53, 0.0], ["N", 2.11, -8.43, 0.0], ["N", -4.21, -10.53, 0.0], ["N", 0.0, -12.64, 2.11], ["N", 2.11, -10.53, 2.12], ["N", 4.22, -8.44, 2.11], ["N", -4.21, -12.64, 2.12], ["N", -6.32, -6.32, -2.1], ["N", 2.11, -12.65, 4.23], ["N", 4.22, -10.54, 4.22], ["N", -4.21, -14.75, 4.22], ["N", -4.21, -8.43, -2.11], ["N", -2.11, -6.32, -2.11], ["N", 0.0, -4.22, -2.1], ["N", -8.43, -8.42, -2.1], ["N", -2.11, -8.43, 0.0], ["N", 0.0, -6.32, 0.0], ["N", 2.11, -4.21, 0.01], ["N", -6.32, -8.42, 0.0], ["N", -2.1, -10.53, 2.11], ["N", 0.0, -8.43, 2.11], ["N", 2.11, -6.32, 2.12], ["N", -6.32, -10.53, 2.12], ["N", -2.1, -12.65, 4.21], ["N", 0.01, -10.54, 4.21], ["N", 2.11, -8.43, 4.22], ["N", 4.22, -6.33, 4.22], ["N", 0.01, -16.87, -6.33], ["N", -6.32, -4.21, 0.0], ["N", 6.34, -16.87, -4.21], ["N", 8.45, -14.76, -4.22], ["N", 0.01, -18.98, -4.21], ["N", -4.22, -6.32, 0.0], ["N", -2.11, -4.21, 0.0], ["N", 0.01, -2.12, 0.0], ["N", -8.43, -6.33, 0.01], ["N", -4.21, -8.43, 2.1], ["N", -2.11, -6.32, 2.11], ["N", 0.0, -4.22, 2.11], ["N", -4.2, -14.75, -8.43], ["N", 2.12, -14.75, -6.33], ["N", 4.23, -12.65, -6.33], ["N", 6.34, -10.54, -6.32], ["N", -2.1, -14.76, -6.33], ["N", 4.24, -14.75, -4.22], ["N", 6.33, -12.65, -4.22], ["N", -2.1, -12.65, -8.44], ["N", 0.01, -10.54, -8.43], ["N", 2.12, -8.43, -8.43], ["N", 4.22, -6.33, -8.44], ["N", -4.21, -10.54, -8.43], ["N", 0.01, -12.65, -6.33], ["Ti", 6.33, -12.65, -6.32], ["Ti", 2.12, -18.96, -4.22], ["Ti", 4.22, -16.86, -4.22], ["Ti", 6.34, -14.76, -4.22], ["Ti", 8.44, -12.65, -4.22], ["Ti", 0.01, -12.65, -8.44], ["Ti", 2.12, -10.54, -8.43], ["Ti", 4.23, -8.43, -8.43], ["Ti", -2.1, -16.87, -6.32], ["Ti", 0.01, -14.76, -6.31], ["Ti", 2.12, -12.64, -6.33], ["Ti", 4.23, -10.54, -6.33], ["Ti", 0.02, -16.86, -4.21], ["Ti", 2.11, -14.76, -4.22], ["Ti", 4.23, -12.65, -4.22], ["Ti", 6.32, -10.54, -4.21], ["Ti", 0.01, -18.98, -2.11], ["Ti", 2.12, -16.87, -2.12], ["Ti", 4.23, -14.75, -2.11], ["Ti", 6.34, -12.65, -2.11], ["Ti", -4.2, -12.65, -8.43], ["Ti", -2.1, -10.54, -8.42], ["Ti", 0.01, -8.43, -8.44], ["Ti", 2.11, -6.32, -8.44], ["Ti", -4.21, -14.76, -6.32], ["Ti", -2.1, -12.63, -6.32], ["Ti", 0.0, -10.53, -6.32], ["Ti", 2.12, -8.44, -6.32], ["Ti", 4.22, -6.32, -6.33], ["Ti", -2.09, -14.76, -4.21], ["Ti", 0.01, -12.66, -4.22], ["Ti", 2.12, -10.54, -4.22], ["Ti", 4.21, -8.44, -4.22], ["Ti", -2.1, -16.86, -2.11], ["Ti", 0.01, -14.76, -2.12], ["Ti", 2.11, -12.64, -2.1], ["Ti", 4.23, -10.54, -2.11], ["Ti", 0.01, -16.87, 0.01], ["Ti", 2.11, -14.74, 0.01], ["Ti", 4.21, -12.65, 0.0], ["Ti", 6.33, -10.55, 0.0], ["Ti", -4.19, -10.54, -6.32], ["Ti", -2.1, -8.44, -6.32], ["Ti", 0.01, -6.32, -6.32], ["Ti", 2.11, -4.21, -6.31], ["Ti", -4.21, -12.65, -4.22], ["Ti", -2.09, -10.54, -4.23], ["Ti", 0.01, -8.42, -4.22], ["Ti", 2.11, -6.31, -4.22], ["Ti", -4.21, -14.75, -2.1], ["Ti", -2.1, -12.65, -2.1], ["Ti", 0.0, -10.53, -2.1], ["Ti", 2.11, -8.43, -2.11], ["Ti", 4.22, -6.33, -2.1], ["Ti", -2.1, -14.75, 0.01], ["Ti", 0.02, -12.65, 0.01], ["Ti", 2.11, -10.55, 0.0], ["Ti", 4.22, -8.42, 0.0], ["Ti", -2.1, -16.87, 2.11], ["Ti", 0.0, -14.75, 2.12], ["Ti", 2.1, -12.64, 2.1], ["Ti", 4.22, -10.55, 2.11], ["Ti", -6.33, -10.54, -4.22], ["Ti", -4.21, -8.43, -4.21], ["Ti", -2.11, -6.32, -4.22], ["Ti", 0.02, -4.21, -4.22], ["Ti", -4.2, -10.54, -2.1], ["Ti", -2.1, -8.43, -2.1], ["Ti", 0.0, -6.33, -2.11], ["Ti", 2.11, -4.21, -2.12], ["Ti", -4.23, -12.65, 0.0], ["Ti", -2.1, -10.54, 0.0], ["Ti", 0.0, -8.42, 0.0], ["Ti", 2.12, -6.32, 0.0], ["Ti", -4.21, -14.75, 2.11], ["Ti", -2.11, -12.64, 2.11], ["Ti", 0.0, -10.54, 2.11], ["Ti", 2.11, -8.43, 2.11], ["Ti", 4.22, -6.33, 2.1], ["Ti", -2.1, -14.76, 4.22], ["Ti", 0.01, -12.65, 4.22], ["Ti", 2.12, -10.54, 4.23], ["Ti", 4.22, -8.44, 4.22], ["Ti", -6.32, -8.42, -2.11], ["Ti", -4.21, -6.32, -2.1], ["Ti", -2.11, -4.21, -2.1], ["Ti", 0.0, -2.1, -2.11], ["Ti", -6.32, -10.55, 0.01], ["Ti", -4.21, -8.42, 0.0], ["Ti", -2.11, -6.32, 0.0], ["Ti", 0.0, -4.22, 0.0], ["Ti", -4.21, -10.54, 2.1], ["Ti", -2.11, -8.43, 2.1], ["Ti", 0.0, -6.33, 2.11], ["Ti", 2.11, -4.22, 2.12], ["Ti", -4.21, -12.65, 4.23], ["Ti", -2.11, -10.54, 4.23], ["Ti", 0.01, -8.43, 4.22], ["Ti", -8.43, -8.43, 0.01], ["Ti", -6.32, -6.32, 0.0], ["Ti", -4.21, -4.21, 0.01], ["Ti", -2.1, -2.11, 0.0], ["Ti", 0.0, -0.01, 0.0], ["Ti", -6.32, -8.43, 2.11]]}, "notes_on_the_results": {"doubts": ["In PBEsol and LDA a higher range of η moves the value by over 20%."]}, "run_times": ["relaxations with the learned potential PET-MAD, and not DFT, 4 runs (208 atoms): 31 to 36 s each on 4 vCPUs (AMD EPYC).", "PBEsol relaxation, in VASP, 4 runs (208 atoms): 1,105 to 2,201 s each on 32 vCPUs (AMD EPYC, Intel Xeon).", "r²SCAN single point with optical matrix elements, in VASP, 6 runs (208 atoms): 1,644 to 2,555 s each on 32 vCPUs (AMD EPYC, Intel Xeon).", "PBEsol single point with optical matrix elements, in VASP, 6 runs (208 atoms): 1,617 to 2,740 s each on 32 vCPUs (AMD EPYC, Intel Xeon).", "LDA single point with optical matrix elements, in VASP, 6 runs (208 atoms): 1,536 to 2,966 s each on 32 vCPUs (AMD EPYC)."]}